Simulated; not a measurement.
{"formula": "Y3C2Bi", "space_group": "P6_3/mmc", "property": "orbital make-up of the electronic states", "method": {"name": "r²SCAN, with Löwdin's projections of the states", "program": "our DFT code", "known_error": "In our tests on 61 crystals, our DFT code and VASP agreed within 0.05 eV on a centre and 1 point on a share nine times in ten, but another choice of orbitals often changes a share by 10 to 60% of itself, and typically moves a centre by 0.1 eV, or by 0.3 for an early metal's d and 0.7 for a metal's p."}, "notes": ["Our DFT code projects the states on free atoms' orbitals, made orthogonal by Löwdin's method, and our own script averages over energy, so counts and shares are approximate.", "A shell's centre is the mean energy of the middle 80% of its filled states, over all its element's atoms, and its marks are the means around their 10% and 90% points. Its count includes its share of the bonds, so a formally empty shell has one too.", "Energies are from the Fermi level, and states are counted down to −17 eV. A shell may have gaps between its marks, so its centre is a mean and needn't be a level. Weight in a distant band can pull a mark far out, and the centre too.", "Densities of states are of both spins, and are converged to about 5%, except beside narrow peaks and in dips. Those at the Fermi level are averaged over about 0.1 eV, so beside a steep edge they take in its tail.", "The rest of the states lies in shells that aren't named, such as most elements' outer s, or in no orbital, as between the atoms. Most metals' empty p shells aren't projected on, so their neighbours' counts and shares take in part of that weight.", "The d shell of Y is wide enough to take in part of the neighbours' states, so its weight in the filled states and at the Fermi level can be too high.", "These states are calculated without spin–orbit coupling, which would split Bi 6p."], "values": {"filled_shells": {"Y 4d": {"electrons_per_atom": 1.9, "centre_eV": null, "lower_mark_eV": null, "upper_mark_eV": -0.3}, "C 2p": {"electrons_per_atom": 3.4, "centre_eV": -0.82, "lower_mark_eV": -2.1, "upper_mark_eV": -0.2}, "Bi 6s": {"electrons_per_atom": 1.8, "centre_eV": -10.63, "lower_mark_eV": -11.8, "upper_mark_eV": -8.1}, "Bi 6p": {"electrons_per_atom": 3.4, "centre_eV": -2.23, "lower_mark_eV": null, "upper_mark_eV": -0.6}}, "states_at_the_fermi_level_per_eV_per_atom": 0.61, "mean_states_per_eV_per_atom_in_ranges_from_the_fermi_level": {"−1.5 to 0 eV": 1.16, "−0.3 to 0 eV": 0.87, "0 to 0.3 eV": 0.22, "0 to 1.5 eV": 0.18}, "shares_at_the_fermi_level_percent": {"C 2p": 55, "Y 4d": 31, "Bi 6p": 11, "Bi 6s": 1, "the rest": 3}, "states_at_the_fermi_level_per_eV_per_atom_of_its_element": {"Y 4d": 0.37, "C 2p": 1.01, "Bi 6s": 0.018, "Bi 6p": 0.41}}, "structure": {"cell": {"a": 3.632, "c": 22.126}, "sites": [["Y", "2a", 0, 0, 0], ["Y", "4f", "1/3", "2/3", 0.1245], ["C", "4f", "1/3", "2/3", 0.5715], ["Bi", "2b", 0, 0, 0.25]], "relaxed_in": "r²SCAN", "starting_structure": "a calculated one from the Open Quantum Materials Database"}, "ground_state": {"method": "r²SCAN", "program": "our DFT code", "energy_above_hull_meV_per_atom": 100, "magnetic_order": "none"}, "notes_on_the_results": {"notes": ["Part of Y 4d lies far down, among the s bands, which pull its lower mark down to −8.1 eV, and can pull its centre too, which comes out at −1.81 eV, so neither is given as a value.", "Part of Bi 6p lies far down, among the s bands, which pull its lower mark down to −3.9 eV, so that isn't given as a value.", "Within 1.5 eV of the Fermi level the density of states, per eV and atom and averaged over about 0.1 eV, is highest (2.71) at −0.60 eV. It stays above half of that from −0.83 to −0.43 eV. Within 1.5 eV of the Fermi level it is lowest (0.10) at +0.35 eV."]}, "run_times": {"this_property": ["Our DFT code, r²SCAN single point with density of states (12 atoms, 363 k-points, 1,323-point k-mesh for the density of states): 17 s on 16 vCPUs (Intel Xeon)."]}}